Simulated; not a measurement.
{"step": "H2* → 2 H*", "covered_by": "I*, 5 in the cell, or 4.9 a nm²", "face": "RhAl(110)", "about": "Part of a network of reactions for the thermal atomic layer deposition of RhAl on itself. The slab was cut from the crystal at rev-vdW-DF2's lattice (a = 2.990 Å), and is 6.4 Å thick, with its lowest 50% of atoms held and Al and Rh outermost. In rev-vdW-DF2 it had the lowest surface energy of 8 endings of 5 low-index faces that aren't polar, each in its smallest cell, at chemical potentials midway between those of the film's equilibria with its two neighbouring solids. In rev-vdW-DF2's tests of this slab with Cl, CO and an adatom, a finer k-mesh than the energies' moved an energy of adsorption by up to 0.04 eV (2.3%), a wider cell (where the site was the same) by 0.009 eV (0.5%), and more held layers by 0.06 eV (3.7%), where the percentages are of those energies' mean size.", "method": "Plane-wave PAW DFT in our DFT code. rev-vdW-DF2 made the structures and vibrations, from starts that learned potentials proposed, and r²SCAN+rVV10, optB88-vdW and RPBE are single points on those structures. optB88-vdW is close kin to rev-vdW-DF2, so their agreement shows little. RPBE has no dispersion, so it binds large fragments too weakly, to the slab and to each other. A star marks what is adsorbed. Energies are electronic, with no zero-point energy unless they say so. PET-MAD ran with D3 dispersion. The slab is Al32Rh32, with its lowest 32 atoms held, in a cell of 1.01 nm² by 22.5 Å, with a dipole correction. Its k-mesh is 2×2 shifted for structures and 3×3 for energies, which are extrapolated from a Gaussian smearing of 0.2 eV. Each energy had a search for lower electronic states. rev-vdW-DF2's also tested for a magnet, and the other methods have spin only where it found one. In a bond or a structure the slab's atoms are marked (s) and the layer's (l), and z is from the slab's highest atom under the layer alone. Atoms count as bonded within 1.22 times the sum of their covalent radii plus 0.1 Å, and hollows of different stacking aren't told apart. Wavenumbers are with the slab held still, so by the reduced mass the stretch of a bond to one of its atoms is too low, by up to about half where that atom is much the lighter. The layer is held still too, so the stretch of a heavy atom's bond to one of its light atoms can be several times too low. The layer's copies are spectators, and whatever the equation names is added to them. Every structure has that same count, which stay whole on the slab but are arranged anew, and its energy is taken against the layer alone, as its own search arranged it, which needn't be the lowest way. What is added can squeeze the spectators into the rest of a small cell, which can cost more than on a wide face at this coverage. Only a metal atom that is added, bare or in a complex, may bond to spectators, and not if one of its ligands is their like. Any other bond to one counts as another species, and so as another step. Whether such a layer would form, or last at a process's temperature, isn't tested here. Each reactant and product is at its lowest found, in a cell of its own with the whole layer. But H2* was sought by landing the free molecule, so a lower form may lie behind a barrier. A path may pass through such a form, and the values still count from the given one.", "the_layer_alone_in_rev-vdW-DF2": {"copies_by_their_bonds": {"I to 1 Al and 2 Rh": 3, "I to 1 Al and 1 Rh": 2}}, "search": "The learned potential PET-MAD began 18 scans and 40 guesses with the bonds half made, tried tops in 64 further arrangements of the spectators, and refined the lowest. DFT tried 3 of its lowest paths, and a lower one may exist. Moves between sites, of the spectators too, are taken to be faster than the step.", "known_errors": ["Against 15 barriers of small molecules on Ru, Rh, Ir and NiAl, derived from measurements (three are those of functionals that match molecular beams, one of them RPBE), the mean absolute error was 0.41 eV (46% of the mean size) in rev-vdW-DF2, 0.50 (55%) in r²SCAN+rVV10, 0.35 (39%) in optB88-vdW and 0.16 (18%) in RPBE. On average rev-vdW-DF2 put the 7 from the gas 0.56 eV (77%) too low, the 5 splittings on the surface 0.29 eV (31%) too low and the 3 recombinations 0.28 eV (22%) too high. In rev-vdW-DF2, 29 differences between them of over 0.2 eV (0.87 on average) were 58% off, and 86% had the right sign. So rev-vdW-DF2 missed our pass mark (0.2 eV and 25%, with differences under 50% off and 85% right in sign). RPBE met it. Trends between faces are barely tested. No measured case had a halogen, a precursor or a large ligand, or was on Mo or a silicide.", "That check is of clean faces. Among spectators only two values were checked, water's binding among O on Ru and CO's barrier to burning among O on Rh (with 0.44 of a layer, against the measured 0.5), and the mean absolute error was 0.18 eV (20% of the mean size) in rev-vdW-DF2, 0.33 (37%) in r²SCAN+rVV10, 0.18 (21%) in optB88-vdW and 0.27 (30%) in RPBE. These are too few for a pass.", "A lower arrangement may exist. A fragment that is no step's reactant has seldom had such a start.", "Of 161 random states and tops on covered faces, a search twice as long from another seed found one lower by over 0.1 eV for 29 (18%), by 1.12 eV at most, and only a higher one for 25. It found one for 1 of the 2 that had none.", "In 14 random cases with no spin in the narrower cells, VASP's r²SCAN+rVV10 gave the saddles' heights over their two ends within 0.008 eV of this program's on average (1.0% of their mean size), and 0.04 eV at worst."], "outcome": "The top is a saddle that was converged on DFT's forces, with a negative curvature along its mode. DFT relaxations from its two sides gave the structures before and after it. Those could stop at 0.05 eV/Å, so either may be a shelf and no true minimum.", "top_above_the_reactants_eV": {"covered": {"rev-vdW-DF2": 0.04, "r²SCAN+rVV10": 0.02, "optB88-vdW": 0.07, "RPBE": 0.06, "range": "0.05 eV, of values near zero (0.05 eV without RPBE)"}, "clean": {"rev-vdW-DF2": 0.01, "r²SCAN+rVV10": 0.0, "optB88-vdW": 0.03, "RPBE": 0.02}}, "top_above_the_free_molecule_eV": {"covered": {"rev-vdW-DF2": -0.11, "r²SCAN+rVV10": -0.25, "optB88-vdW": -0.03, "RPBE": 0.13, "range": "0.38 eV, 292% of their mean size (0.22 eV without RPBE)", "signs": "differ, but only by RPBE's"}, "clean": {"rev-vdW-DF2": -0.51, "r²SCAN+rVV10": -0.72, "optB88-vdW": -0.38, "RPBE": -0.28}}, "top_above_the_products_eV": {"covered": {"rev-vdW-DF2": 0.54, "r²SCAN+rVV10": 0.68, "optB88-vdW": 0.51, "RPBE": 0.53, "range": "0.17 eV, 30% of their mean size (0.17 eV without RPBE)"}, "clean": {"rev-vdW-DF2": 0.48, "r²SCAN+rVV10": 0.49, "optB88-vdW": 0.48, "RPBE": 0.45}}, "reaction_energy_eV": {"covered": {"rev-vdW-DF2": -0.5, "r²SCAN+rVV10": -0.66, "optB88-vdW": -0.44, "RPBE": -0.48, "range": "0.22 eV, 42% of their mean size (0.22 eV without RPBE)", "signs": "agree"}, "clean": {"rev-vdW-DF2": -0.47, "r²SCAN+rVV10": -0.49, "optB88-vdW": -0.45, "RPBE": -0.43}}, "rise_of_the_top_from_the_clean_face_eV": {"rev-vdW-DF2": 0.4, "r²SCAN+rVV10": 0.47, "optB88-vdW": 0.35, "RPBE": 0.41, "range": "0.12 eV, 29% of their mean size (0.12 eV without RPBE)", "signs": "agree"}, "entrance": {"about": "A rough estimate of what it costs to get through the layer. PET-MAD pressed the molecule through the layer onto the slab and lifted it off in several ways, and DFT relaxed only the highest point of the lowest one or two, with the height of its centre held and springs that keep its bonds from stretching far, which can raise it. A point whose layer then moved by over 0.8 Å is passed over, so the easiest way in may be lower. It lay 1.9 Å from the slab. That is no saddle, it includes any rearranging of the layer, and the factor has no entropy.", "above_the_free_molecule_eV": {"rev-vdW-DF2": 0.37, "r²SCAN+rVV10": 0.24, "optB88-vdW": 0.4, "RPBE": 0.68, "range": "0.44 eV, 104% of their mean size (0.16 eV without RPBE)", "signs": "agree"}, "°C": [200, 300, 400], "log10_Boltzmann_factor": {"rev-vdW-DF2": [-3.9, -3.2, -2.7], "r²SCAN+rVV10": [-2.5, -2.1, -1.8], "optB88-vdW": [-4.3, -3.5, -3.0], "RPBE": [-7.3, -6.0, -5.1], "range": [4.8, 3.9, 3.3], "range_without_RPBE": [1.8, 1.4, 1.2]}}, "rates": {"about": "By transition-state theory, at kT/h over the highest in free energy of the top and the two sides, with no tunnelling, diffusion or count of equivalent paths. Where two fragments meet, a constant is per site, and is to be multiplied by both coverages. The adsorbate's atoms vibrate harmonically on a rigid slab, with imaginary modes and those under 50 cm⁻¹ raised to that, which understates the entropy of what is loosely bound. They leave out the layer's own vibrations and the entropy of its arrangements.", "°C": [200, 300, 400], "forward": {"rev-vdW-DF2_zero_point_change_to_the_top_eV": -0.07, "rev-vdW-DF2_prefactor_over_the_top_at_300_°C_per_s": "1.0e+13", "log10_rate_constant_per_s": {"rev-vdW-DF2": [13.0, 13.1, 13.1], "r²SCAN+rVV10": [13.0, 13.1, 13.1], "optB88-vdW": [12.9, 12.9, 13.0], "RPBE": [13.0, 13.1, 13.1], "range": [0.1, 0.2, 0.1], "range_without_RPBE": [0.1, 0.2, 0.1]}}, "backward": {"rev-vdW-DF2_zero_point_change_to_the_top_eV": -0.03, "rev-vdW-DF2_prefactor_over_the_top_at_300_°C_per_s": "2.3e+13", "log10_rate_constant_per_s": {"rev-vdW-DF2": [7.6, 8.7, 9.5], "r²SCAN+rVV10": [5.9, 7.3, 8.3], "optB88-vdW": [8.1, 9.1, 9.8], "RPBE": [7.9, 8.9, 9.7], "range": [2.2, 1.8, 1.5], "range_without_RPBE": [2.2, 1.8, 1.5]}}, "from_the_gas": {"about": "Of an ideal gas that is trapped at every collision, and then either leaves or takes this step, on 15 sites a nm². It assumes a free way to where the path begins, which may be a ready hole in the layer, so the real chance may be orders of magnitude lower, as by the entrance's factor.", "collisions_per_site_and_s_at_10_Pa": [57000.0, 52000.0, 48000.0], "log10_chance_per_collision_if_the_way_in_is_free": {"rev-vdW-DF2": [-0.9, -0.9, -1.0], "r²SCAN+rVV10": [-0.1, -0.2, -0.3], "optB88-vdW": [-1.5, -1.5, -1.5], "RPBE": [-3.2, -2.8, -2.6], "range": [3.1, 2.6, 2.3], "range_without_RPBE": [1.4, 1.3, 1.2]}}}, "in_rev-vdW-DF2": {"apart": {"H2*": "H to 1 Rh (×2)", "H*": "H to 1 Al and 2 Rh"}, "along_the_path": {"before": {"eV_against_the_top_on_the_structures_mesh": -0.05, "parting_H1–H2_Å": 0.92, "bonded": "H to 1 Rh (×2)"}, "top": {"eV_against_the_top_on_the_structures_mesh": 0.0, "parting_H1–H2_Å": 1.23, "bonded": "H to 1 Rh (×2)"}, "after": {"eV_against_the_top_on_the_structures_mesh": -0.14, "parting_H1–H2_Å": 2.0, "bonded": "H to 1 Rh (×2)"}}, "at_the_top": {"bonds_to_the_slab_Å": {"H1–Rh(s)": [1.62], "H2–Rh(s)": [1.63]}, "bader_charge_e": -0.09, "bader_charges_e": {"H1": -0.04, "H2": -0.05}, "work_function_eV": {"the_layer_alone": 4.95, "with_it": 5.0}, "wavenumbers_cm-1": "759i 351 422 435 1894 1923", "to_the_nearest_spectators_Å": ["H1–I(l) 2.99", "H2–I(l) 3.51", "H1–I(l) 3.62"], "structure_Å": "H1 0.00 0.00 1.39; H2 1.00 -0.71 1.41; Rh(s) 0.50 -0.38 -0.10; I(l) -1.95 2.04 2.37; I(l) 2.68 -3.69 2.20; I(l) -2.21 -2.69 2.40"}}, "doubts": ["Some of these results are doubtful; see the notes after them."], "notes_on_the_results": {"doubts": ["On PET-MAD 6 of 40 starts of H2* on the clean face broke up, so it may split as it lands. Its state is only the lowest that stayed whole."]}, "run_times": ["a search for a fragment's layers with the learned potential PET-MAD (74 atoms): 1,069 s on 16 vCPUs (AMD EPYC).", "anneals by molecular dynamics, and relaxations with a learned potential, and not DFT (69 atoms): 113 s on one shared H100.", "relaxations with a learned potential, and not DFT (69 atoms): 1 s on one shared H100.", "rev-vdW-DF2 relaxation of a slab in our DFT code, 4 runs (69 atoms): 44 to 69 s each on 16 vCPUs (AMD EPYC).", "rev-vdW-DF2 single point on a slab in our DFT code, with a search for lower electronic states, 3 runs (69 to 71 atoms): 41 to 291 s each on 16 vCPUs (AMD EPYC, Intel Xeon).", "a search for a fragment's poses with the learned potential PET-MAD (66 atoms): 281 s on 16 vCPUs (Intel Xeon).", "a search for a step's saddles with the learned potential PET-MAD, 2 runs (66 to 71 atoms): 467 to 519 s each on 16 vCPUs (AMD EPYC, Intel Xeon).", "a search for a fragment's poses among spectators with the learned potential PET-MAD (71 atoms): 222 s on 16 vCPUs (AMD EPYC).", "rev-vdW-DF2 search for a saddle and its ends in our DFT code, with the learned potential PET-MAD choosing the steps (71 atoms): 387 s on 16 vCPUs (AMD EPYC).", "r²SCAN+rVV10 single point on a slab in our DFT code, with a search for lower electronic states, 2 runs (69 to 71 atoms): 113 to 182 s each on 16 vCPUs (AMD EPYC, Intel Xeon).", "optB88-vdW single point on a slab in our DFT code, with a search for lower electronic states, 2 runs (69 to 71 atoms): 37 to 61 s each on 16 vCPUs (AMD EPYC, Intel Xeon).", "RPBE single point on a slab in our DFT code, with a search for lower electronic states, 2 runs (69 to 71 atoms): 24 to 27 s each on 16 vCPUs (AMD EPYC, Intel Xeon).", "rev-vdW-DF2 force constants of an adsorbate by finite differences in our DFT code (71 atoms): 116 s on 16 vCPUs (AMD EPYC)."]}